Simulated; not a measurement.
{"formula": "CaTiO3", "space_group": "Pnma", "property": "point defect", "of": {"defect": "interstitial Ti"}, "method": {"name": "DD-RSH-CAM supercell at one k-point, with the atoms held where r²SCAN left them after a search in PBEsol, and corrected for its size", "program": "Our DFT code for the hybrid's energies, with VASP 6.6.1 for the search and the defect's orbitals, our DFT code for the band gap and the permittivities, and pydefect 0.10.1 for the correction", "known_error": "This sort of defect wasn't checked systematically, but donors' levels deeper than 0.1 eV were 0.4 eV from measured ones on average, and anion vacancies' 0.2 eV. Those checks against measurement, and any on this hybrid's levels in the notes, took its energies from VASP, and weren't repeated with our DFT code's, which are used here."}, "notes": ["Charges from +4 to +2 were calculated, in a supercell of 80 atoms whose images lie 10.7 Å apart. There, at one mean-value k-point, away from Γ, VASP relaxed eight defect structures with PBEsol, and then, with r²SCAN, the best at each charge that the defect held. A relaxation stops, often at its first step in the second functional, once it is predicted to gain under 4 meV more in the first or 8 meV in the second, and that gain is counted. One that runs out of steps may have up to 50 meV left. The size correction (after Kumagai and Oba) uses a static permittivity taken as over 200. In our DFT code's perturbation theory with r²SCAN a polar vibration is imaginary, at 34i cm⁻¹, so the crystal has no static permittivity of its own, and that vibration is taken as real and very soft.", "Where Ti has a partly filled d or f shell, its levels are less sure, since its structures and spins are r²SCAN's, and a hybrid too can misplace such a shell.", "Each charge's spin was chosen in PBEsol, at a k-point that splits degenerate levels, so a higher one may be the true one. Only its likeliest places were calculated, so a lower one may have been missed. Only the nearest neighbours are listed, so longer bonds may be left out.", "The remaining notes are on the crystal's structure and ground state.", "The gap in r²SCAN is typically 20 to 30% too narrow, by our tests."], "caution": "Some of these results are doubtful; see the notes after them.", "values": {"host_band_gap_eV": 4.94, "stable_charges": null, "transition_levels": [{"charges": "+4/+3", "above_valence_band_eV": 4.07, "below_conduction_band_eV": 0.87}, {"charges": "+3/+2", "above_valence_band_eV": null, "below_conduction_band_eV": null}, {"charges": "+2/+1", "above_valence_band_eV": null, "below_conduction_band_eV": null}, {"charges": "+1/0", "above_valence_band_eV": null, "below_conduction_band_eV": null}]}, "structure": {"cell": {"a": 5.451, "b": 7.624, "c": 5.362}, "sites": [["Ca", "4c", 0.042, 0.25, 0.4913], ["Ti", "4a", 0, 0, 0], ["O", "4c", 0.481, 0.25, 0.5768], ["O", "8d", 0.21, 0.5403, 0.7094]], "relaxed_in": "r²SCAN", "starting_structure": "a measured one from the Crystallography Open Database"}, "ground_state": {"method": "r²SCAN", "program": "our DFT code", "energy_above_hull_meV_per_atom": 0, "magnetic_order": "none"}, "notes_on_the_results": {"notes": ["By its imaginary polar vibration the perfect crystal would distort at 0 K, and these numbers are for the undistorted form.", "VASP then ran DD-RSH-CAM on four of the defect's structures and on the perfect cell, with the atoms held. Those are the states that were stable in r²SCAN or might become so, and the hybrid hasn't tested any other charge. The valence-band top is the perfect cell's highest level, moved by r²SCAN's step from its k-point to the true top, and the gap of 4.9 eV is DD-RSH-CAM's by our DFT code. DD-RSH-CAM's share of exact exchange falls from 100% at short range to 18% at long range, which is the inverse of the crystal's electronic permittivity, and is half way between at 0.3 Å. Where a band edge is made of d levels whose shell isn't full, DD-RSH-CAM's gap can be far too wide: by 1 to 3 eV in the monoxides from MnO to NiO (Liu et al., 2020, J. Phys.: Condens. Matter 32, 015502). In our tests it is 0.7 eV too wide in TiO₂, whose shell is empty, and in LiCoO₂, whose cobalt has no moment, it is 6.5 eV where HSE06 gives 4.2. Our DFT code then ran each of VASP's DD-RSH-CAM supercells again, with its own PAW files, starting from VASP's spins, and sought no other spin. The hybrid's energies and forces, the potentials for its size corrections and the perfect cell's levels are all our DFT code's. VASP's runs give only the shapes and heights of the defect's orbitals, which decide whether a state counts, and the atoms' shares of the spin.", "As the Fermi level rises through the gap, the defect's charge seems to go from +4 to +3, then +2, then +1, then 0. (+4/+3) lies 4.07 eV above the valence-band top and 0.87 eV below the conduction-band bottom. (+3/+2) isn't settled: at a charge of +2, a further electron may well be held like the one before it, but this method can't show by how much. (+2/+1) isn't settled: at a charge of +2, a further electron may well be held like the one before it, but this method can't show by how much. (+1/0) isn't settled: at a charge of +1, a further electron may well be held like the one before it, but this method can't show by how much. It isn't known whether the defect can turn negative.", "Counting from the valence-band top, the study from r²SCAN's energies, in HSE06's gap of 3.9 eV, has (+4/+3) at 3.52 eV; (+3/+2) not settled; (+2/+1) not settled; (+1/0) not settled. That puts (+4/+3) 0.41 eV below HSE06's conduction-band bottom. That study's energy at a charge of +3 isn't plain r²SCAN's, whose self-interaction tends to spread a carrier. The trapped electron's energy is taken from its orbital, as calculated in the same structure without that carrier. Not all of that study's levels are settled. That study's figures are by VASP.", "At a charge of +4, it has 4 O at 1.77 to 1.93 Å, and one Ca atom has moved 0.8 Å away from it. At a charge of +3, with one unpaired electron and 72% of the atoms' spin on one Ti, it has 5 O at 1.81 to 2.19 Å, and one Ca atom has moved 0.8 Å away from it.", "At a charge of +4, DD-RSH-CAM leaves a force of 1.3 eV/Å, net of any in the perfect cell, on an atom, so that state might gain up to some tenths of an eV by relaxing. With self-interaction taken out, the study in r²SCAN traps an electron 0.41 eV from the conduction-band bottom, at a charge of +3. Methods can differ by half an eV or more on such a carrier, even on one structure.", "These further numbers aren't settled. By DD-RSH-CAM's own states, at +4, +3 and +2, (+3/+2) lies 0.75 eV inside the conduction band."]}, "run_times": {"this_property": ["Our DFT code, r²SCAN DFPT permittivity and Born charges with their ground state (20 atoms, 72 k-points, further k-points of its own for the field's response): 24 s on 16 vCPUs (AMD EPYC).", "Our DFT code, RPA@r²SCAN dielectric matrix at one q-point with its ground state (20 atoms, 2 k-points, 930 empty bands, 150 eV screening cutoff): 15 s on 16 vCPUs (AMD EPYC).", "Our DFT code, DD-RSH-CAM single point (20 atoms, 54 k-points): 69 s on 16 vCPUs (AMD EPYC).", "Our DFT code, DD-RSH-CAM's screened stand-in single point with band energies (20 atoms, 54 k-points, bands at 3 k-points): 89 s on 16 vCPUs (AMD EPYC).", "Our DFT code, r²SCAN single point (20 atoms, 36 k-points): 8 s on 4 vCPUs (AMD EPYC).", "Our DFT code, HSE06 single point with band energies (20 atoms, 54 k-points, bands at 3 k-points): 67 s on 16 vCPUs (AMD EPYC).", "Our DFT code, r²SCAN single point with band energies (20 atoms, 96 k-points, bands at 4 k-points): 17 s on 4 vCPUs (AMD EPYC).", "Our DFT code, r²SCAN DFPT Γ-point phonons, permittivity and Born charges with their ground state (20 atoms, 72 k-points, further k-points of its own for the field's response): 75 s on 16 vCPUs (AMD EPYC).", "Our DFT code, r²SCAN DFPT Γ-point phonons with their ground state (20 atoms, 280 k-points): 2.1 min on 16 vCPUs (AMD EPYC).", "pydefect, finite-size charge corrections, 24 runs: 2 to 4 s each on 4 vCPUs, summing to 58 s.", "Our DFT code, DD-RSH-CAM single point of a supercell, 5 runs (1 k-point): from 2.1 min (80 atoms) to 28 min (81 atoms, spin-polarised) on 4 vCPUs (Intel Xeon), summing to 57 min.", "Its runs, timed or not, include those on the perfect crystal, and the semilocal search for the defect's structures."]}}